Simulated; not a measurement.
{"formula": "BaSn5", "space_group": "P6/mmm", "property": "a calculation that gave no result", "of": {"calculation": "a search for hops corrected by DFT", "settings": {"ion": "Sn", "by": "interstitial", "directions": 1}}, "method": {"name": "a search for hops corrected by DFT, for the crystal as relaxed in r²SCAN", "program": "UPET 0.3.1, and the DFT code"}, "notes": ["The remaining notes are on the crystal's structure and ground state.", "A real form can lie above another if it is made at high pressure or temperature. DFT can also misrank two forms, as r²SCAN puts rutile above anatase, and hcp Co above bcc.", "r²SCAN puts grey tin, the reference for Sn, about 0.1 eV per atom too far below white tin, the metal (against the real difference in Mehl et al., arXiv:2010.07168). So a metal's formation energy can be about 0.1 eV too high for each Sn atom, as our fit to measured intermetallics also finds, with a wide scatter. That changes its energy above the hull only where elemental Sn is a competing phase."], "caution": "The crystal's structure or ground state is in some doubt; see the notes after the results.", "structure": {"cell": {"a": 5.395, "c": 7.233}, "sites": [["Ba", "1a", 0, 0, 0], ["Sn", "1b", 0, 0, 0.5], ["Sn", "4h", "1/3", "2/3", 0.2966]], "relaxed_in": "r²SCAN", "starting_structure": "a calculated one from the Materials Project"}, "ground_state": {"method": "r²SCAN", "program": "dft", "energy_above_hull_meV_per_atom": 69, "magnetic_order": "none"}, "notes_on_the_results": {"notes": ["No barrier is given for interstitial Sn, since one candidate hop's saddle wasn't reached or wasn't sought, and the learned potential's rough energy halfway along it, 0.02 eV in this supercell, leaves open that this hop gives a lower path, once 0.05 eV is allowed for that energy's error. The search ran in the learned potential PET-MAD, in a supercell of 54 atoms that repeats every 11.8 Å, with the crystal's lattice held. The interstitial is neutral, since the crystal is a metal. As the potential relaxes it, without DFT, the interstitial can rest in several forms. Form A is spread out, with 3 Sn atoms off their sites in place of 2, whose sites span 4.29 Å. Form B, which is 0.17 eV higher, is a pair of Sn atoms 2.78 Å apart that share one Sn2 site. Form C, which is 0.21 eV higher, is spread out, with 4 Sn atoms off their sites in place of 3, whose sites span 3.45 Å. Form D, which is 0.26 eV higher, is at (0.00, 0.46, 0.00), with 4 Sn at 2.91 Å and 2 Ba at 3.25 to 3.38 Å. In r²SCAN, with the potential's correction for the cell's size, form A is the lowest, and form C is 0.16 eV higher and form B is 0.22 eV higher. Energies are counted from the interstitial's lowest form, and the potential's values, with the same correction for the cell's size, are in brackets. Those values, all of the potential's other figures below and the lengths of the hops come from structures that the potential relaxed and DFT didn't. The interstitial's hops calculated in r²SCAN are one from form A to form B, in which 3 atoms move together, by 1.27, 1.09 and 0.77 Å, with its saddle at 0.20 eV (0.19); one from form A to form B, of 0.91 Å along c, at 0.20 eV (0.19); one from form A to form C, in which 4 atoms move, but not in step, by 1.56, 1.11, 1.09 and 0.91 Å, at 0.22 eV (0.22). The potential's own energies, on structures that it relaxed and DFT didn't, give 0.22 eV. Taken as they stand, DFT's give a path in the ab plane at 0.22 eV, which includes +0.10 eV for the cell's size, from structures that the potential relaxed and DFT didn't. That figure is at best an upper limit, and doesn't count as a value. In the supercell the potential has 0.11 eV for the saddle that limits its own easiest path, and on the same structures, with no atom moved, a second potential, PET-OMat, has −0.09 eV.", "The remaining notes are on the crystal's structure and ground state.", "Another structure of this formula, one built by analogy with a form of BaGe₅, in space group Imma, lies 20 meV per atom below the crystal."]}, "run_times": {"this_calculation": ["The learned potential PET-MAD, relaxations and nudged elastic bands for an interstitial's hops, then single points of the smaller cell in PET-OMat (55 atoms, at least 7 paths, minima and saddles relaxed again with 217 atoms): 14 min on 16 vCPUs (AMD EPYC).", "The learned potential PET-MAD, finite-difference Hessian to precondition DFT's steps, 6 runs (55 atoms): 40 to 43 s each on 4 vCPUs (AMD EPYC), summing to 4.2 min.", "r²SCAN single point, 12 runs (55 atoms, 32 k-points): 59 s to 4.7 min each on 16 vCPUs, summing to 27 min.", "Together these used 11 vCPU-hours."]}}